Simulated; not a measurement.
{"formula": "W7O17(PO4)2", "space_group": "P2_1/c", "property": "Bader charges", "method": {"name": "r²SCAN+U (U = 3 eV on W), with Bader's analysis of the density", "program": "our DFT code", "known_error": "In our tests on over 100 crystals, our DFT code's and VASP's mean charges of an element differed by 0.01 e in the median, and by about 0.3 e at most, in perchlorates, where our DFT code's match a calculation with all the electrons."}, "notes": ["Sites are numbered by element in the order of the structure's list, and are given only where an element's atoms differ by 0.05 e or more.", "A Bader charge is not an oxidation state: in a salt it's usually smaller, and in an alloy it also counts how the atoms share the space.", "Our own script averages the atoms' charges, and gives any maximum of the density on a bond between two like atoms of a non-metal or metalloid to those atoms.", "Electrons between the atoms, as in an electride, count as an atom's unless the density has a maximum there.", "The values leave out spin–orbit coupling.", "The remaining notes are on the crystal's structure and ground state.", "The magnetic orders were compared without spin–orbit coupling, which is strong on W, and can change which is lowest.", "r²SCAN+U can choose the wrong magnetic order, or give one to a crystal that really has none.", "A U can give moments to a compound with one d electron that really has none, as it does the metal SrVO₃, and VO₂, whose ions really pair."], "caution": "The crystal's structure or ground state is in some doubt; see the notes after the results.", "structure": {"cell": {"a": 5.312, "b": 6.581, "c": 27.229, "beta": 100.94}, "sites": [["W", "2a", 0, 0, 0], ["W", "4e", 0.1078, 0.1562, 0.6135], ["W", "4e", 0.3331, 0.5088, 0.3297], ["W", "4e", 0.4435, 0.1726, 0.4441], ["P", "4e", 0.1936, 0.7009, 0.2089], ["O", "2d", 0.5, 0, 0.5], ["O", "4e", 0.0674, 0.1955, 0.7964], ["O", "4e", 0.0579, 0.1686, 0.06], ["O", "4e", 0.0768, 0.6537, 0.3486], ["O", "4e", 0.1723, 0.5093, 0.1766], ["O", "4e", 0.1933, 0.5181, 0.908], ["O", "4e", 0.1843, 0.19, 0.9677], ["O", "4e", 0.2798, 0.6393, 0.2638], ["O", "4e", 0.3074, 0.6455, 0.5249], ["O", "4e", 0.3001, 0.5237, 0.0846], ["O", "4e", 0.385, 0.1556, 0.8846], ["O", "4e", 0.4203, 0.1916, 0.1444], ["O", "4e", 0.3955, 0.6558, 0.6954]], "relaxed_in": "r²SCAN+U (U = 3 eV on W)", "starting_structure": "a calculated one from the Materials Project"}, "values": {"mean_charges_e": {"W": 3.22, "P": 3.93, "O": -1.22}, "charges_of_unlike_sites_e": {"W1": 3.12, "W2": 3.24, "W3": 3.3, "W4": 3.18, "O1": -1.1, "O2": -1.48, "O3": -1.09, "O4": -1.09, "O5": -1.47, "O6": -1.1, "O7": -1.1, "O8": -1.45, "O9": -1.1, "O10": -1.1, "O11": -1.1, "O12": -1.09, "O13": -1.48}, "mean_basin_volumes_Å3": {"W": 8.8, "P": 2.8, "O": 15.2}}, "ground_state": {"method": "r²SCAN+U", "program": "our DFT code", "energy_above_hull_meV_per_atom": 0, "magnetic_order": "ferromagnetic", "kind_of_order_is_decided_in_this_method": false}, "notes_on_the_results": {"notes": ["The basins leave out 5% of the cell, where the density is under 0.001 electrons per bohr³.", "The remaining notes are on the crystal's structure and ground state.", "The magnetic order is undecided, since the lowest states are too close to rank with confidence.", "The ground state's Fermi level lies about 1.0 eV above a gap of about 1.2 eV, with 4 electrons between them for every 68 atoms.", "The crystal comes out as a metal with its U, which suits insulators: a U favours moments, and an order of charges or orbitals that would open a gap can be missed."]}, "run_times": {"this_property": ["Our DFT code, r²SCAN+U single point with Bader charges (68 atoms, 96 k-points, spin-polarised): 11 min on 16 vCPUs (Intel Xeon)."]}}